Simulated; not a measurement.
{"material": "amorphous Sb₅₇Te₂₈Se₁₅", "family": "selector and phase-change alloys", "design": {"base": "Sb", "second": "Te", "second_percent": 28, "third": "Se", "third_percent": 15, "fourth": null, "fourth_percent": 0}, "nominal_atomic_percent": {"Sb": 57.0, "Se": 15.0, "Te": 28.0}, "method": "One cell of this glass, which learned potentials quenched from the melt and DFT then relaxed. One cell's values scatter about the glass's. The melts were cooled under a load, which was chosen to bring six trial glasses near their measured densities. So fast a quench leaves more disorder than a real glass has, and the composition may really crystallise or unmix. VASP then calculated the cells in r²SCAN+rVV10 at one k-point, without spin. A cell counts as relaxed if no force is over 0.15 eV/Å. A learned potential proposes how the ions follow a strain or a field, and directions in which it slides are pinned. That can leave one cell's modulus a fifth too high. The moduli are Voigt's averages, an upper bound. Neighbours are counted within 0.4 Å of the sum of their covalent radii but not across four-membered rings, and their means are over the atoms. The mean bond length averages each kind of bond's median. The formation energy is from the elements' crystals and molecules, whose runs had their own cutoff and k-meshes, with no correction. The electrons' responses are plain r²SCAN's. The spectrum is of independent electrons on a finer mesh, with the empty bands raised by HSE06's shift. Tauc's line is fitted where α is 100,000 to 400,000 per cm. The index is at 1550 nm, from that spectrum alone. The index leaves out the defects' absorption, below the Tauc gap or under 0.25 eV in r²SCAN. A nearly gapless cell's index can be a fifth from the others'.", "check_against_measurements": {"summary": "Against measurements on chalcogenide films and glasses, this method's mean error, and its root-mean-square error in a change, were: density 3% low and 4% (32 cases, and 1 with no value); Young's modulus 14% low and 20% (32 cases); index 7% high and 11% (18 cases); dielectric constant κ 4% high and 24% (8 cases, and 2 with no value); Tauc gap 22% low and 29% (27 cases). Over amorphous materials of all sorts, they were 1% high and 2% for 50 bond lengths, and 1% high and 13% for 53 coordination numbers. Between like materials the Tauc gap did no better than predicting no change. There were too few cases to judge dielectric constant κ. No formation energy or thermal conductivity was compared.", "properties": {"density": {"bar": "met", "least_change_taken_as_resolved": "10%"}, "Young's modulus": {"bar": "missed, with an error in a change of 20%, against a bar of 13% and 44% for predicting no change", "least_change_taken_as_resolved": "22%"}, "refractive index": {"bar": "missed, with an error in a change of 11%, against a bar of 3.5% and 22% for predicting no change", "least_change_taken_as_resolved": "13%"}, "mean bond length": {"bar": "missed, with an error in a change of 2.7% among films, against a bar of 2% and 22% for predicting no change", "least_change_taken_as_resolved": "4%"}, "mean coordination number": {"bar": "missed, with an error in a change of 13% (15% among films), against a bar of 10% and 69% for predicting no change", "least_change_taken_as_resolved": "17%"}}, "failed": {"Tauc gap, between like materials": "an error in a change of 29%, against a bar of 9% and 24% for predicting no change"}}, "atoms_in_the_cell": {"Sb": 58, "Se": 15, "Te": 28}, "density_g_per_cm3": 5.865, "youngs_modulus_gpa": 24.007, "mean_coordination": 2.693, "mean_bond_length_angstrom": 2.844, "formation_energy_ev_per_atom": 0.006, "bulk_modulus_gpa": 16.752, "shear_modulus_gpa": 9.518, "failures": [], "structure_from_the_learned_potential": {"cubic_cell_side_angstrom": 14.682, "positions_angstrom": {"Sb": [[13.693, 9.667, 9.788], [4.11, 13.493, 9.704], [1.731, 13.946, 2.138], [3.144, 11.962, 5.96], [12.459, 13.419, 10.225], [4.935, 3.471, 0.725], [8.747, 8.408, 6.036], [0.427, 0.696, 5.787], [8.003, 5.311, 8.692], [10.107, 6.05, 6.886], [14.595, 9.534, 4.146], [4.562, 6.326, 8.889], [13.136, 13.639, 13.378], [7.027, 8.621, 12.575], [9.11, 4.661, 14.538], [9.826, 9.039, 14.534], [1.83, 3.58, 7.839], [11.855, 3.004, 6.383], [13.791, 0.488, 1.218], [13.515, 5.056, 9.37], [14.446, 2.112, 12.118], [9.365, 0.229, 4.021], [4.446, 4.269, 3.439], [13.48, 10.763, 13.627], [2.092, 6.474, 7.543], [0.696, 3.183, 2.48], [0.878, 6.926, 10.106], [10.557, 7.461, 11.408], [8.137, 4.933, 3.748], [4.645, 1.493, 10.85], [7.467, 1.451, 9.767], [11.849, 7.346, 8.783], [2.038, 2.991, 10.682], [1.867, 5.845, 3.239], [11.285, 2.213, 0.648], [1.261, 10.561, 11.396], [10.836, 12.91, 0.697], [8.794, 13.891, 10.985], [7.778, 12.195, 7.219], [8.344, 2.987, 12.04], [8.368, 8.581, 2.284], [6.541, 6.028, 13.88], [6.375, 12.034, 0.495], [12.46, 6.463, 4.453], [2.976, 5.499, 11.591], [3.082, 14.506, 14.292], [3.312, 6.663, 0.855], [1.409, 5.246, 13.983], [13.359, 1.374, 9.526], [6.463, 3.191, 5.429], [11.942, 10.248, 1.306], [4.836, 9.185, 9.326], [12.538, 4.452, 12.145], [9.834, 10.253, 8.023], [13.849, 12.016, 8.107], [3.014, 10.4, 1.526], [6.11, 10.303, 4.076], [5.394, 0.663, 1.112]], "Se": [[8.938, 14.596, 1.464], [4.068, 12.058, 13.845], [6.807, 0.887, 4.182], [6.13, 6.464, 2.925], [5.99, 9.464, 0.788], [10.241, 13.773, 8.831], [12.904, 7.046, 12.641], [7.796, 3.29, 1.663], [13.977, 7.841, 6.081], [6.134, 4.619, 11.757], [2.264, 2.872, 0.088], [5.813, 10.521, 6.683], [9.938, 4.716, 10.643], [0.767, 12.848, 5.109], [0.684, 11.59, 1.438]], "Te": [[10.32, 6.469, 1.647], [11.802, 11.378, 6.277], [14.012, 7.438, 2.209], [13.063, 4.387, 0.599], [0.955, 13.361, 11.718], [10.629, 2.882, 3.812], [8.74, 11.614, 13.523], [10.962, 1.41, 12.563], [4.609, 2.978, 8.324], [6.675, 0.45, 13.248], [4.393, 12.607, 3.334], [2.671, 8.969, 4.217], [12.326, 0.222, 6.438], [6.053, 6.322, 6.52], [4.269, 8.838, 12.067], [12.44, 13.606, 3.081], [11.459, 10.419, 11.478], [2.216, 10.356, 8.618], [14.305, 4.035, 5.221], [4.354, 14.334, 7.022], [7.812, 8.167, 9.778], [2.909, 1.723, 3.853], [1.482, 8.546, 14.5], [8.747, 2.528, 7.463], [1.121, 0.259, 8.538], [10.784, 8.958, 4.112], [8.477, 11.766, 4.146], [6.685, 12.109, 10.07]]}}, "structure_relaxed_by_dft": {"cubic_cell_side_angstrom": 14.958, "positions_angstrom": {"Sb": [[14.014, 10.072, 10.227], [4.279, 13.776, 9.871], [1.726, 14.139, 1.864], [3.242, 12.216, 6.098], [12.361, 13.887, 10.235], [4.8, 3.456, 0.566], [8.992, 8.672, 6.318], [0.649, 0.569, 5.853], [8.31, 5.509, 8.941], [10.417, 6.327, 7.18], [14.865, 9.59, 4.188], [4.824, 6.604, 9.178], [13.207, 13.846, 13.585], [7.052, 8.633, 12.869], [9.289, 4.646, 0.061], [9.764, 9.221, 14.786], [2.082, 3.713, 7.912], [12.172, 2.999, 6.358], [14.181, 0.434, 0.986], [14.019, 5.646, 9.073], [14.411, 2.234, 12.099], [9.642, 0.16, 4.099], [4.386, 4.124, 3.379], [13.668, 10.977, 14.191], [2.375, 6.639, 7.768], [0.42, 3.188, 2.513], [1.178, 7.155, 10.368], [10.855, 7.622, 11.61], [8.225, 5.014, 3.873], [4.64, 1.542, 11.038], [7.553, 1.709, 10.014], [12.142, 7.834, 8.942], [1.943, 3.042, 10.731], [1.871, 5.691, 3.195], [11.434, 2.377, 0.655], [1.381, 10.993, 11.716], [10.915, 13.246, 0.651], [8.939, 14.322, 10.922], [8.1, 12.576, 7.232], [8.394, 2.793, 12.603], [8.123, 8.619, 2.253], [6.713, 6.06, 14.249], [6.42, 12.037, 0.573], [12.608, 6.67, 4.521], [3.07, 5.426, 11.784], [3.348, 14.7, 14.435], [3.023, 6.54, 0.655], [1.227, 5.039, 13.976], [13.528, 1.44, 9.425], [6.676, 3.084, 5.606], [11.794, 10.597, 1.413], [4.912, 9.491, 9.577], [12.97, 4.75, 11.554], [10.083, 10.63, 8.196], [14.02, 12.353, 8.431], [2.915, 10.484, 1.543], [6.316, 10.542, 4.334], [5.321, 0.734, 1.404]], "Se": [[9.056, 14.87, 1.555], [4.34, 12.293, 13.953], [7.136, 0.686, 4.598], [6.312, 6.644, 3.001], [5.905, 9.466, 0.794], [10.338, 14.416, 8.647], [13.088, 6.834, 13.008], [7.807, 3.363, 1.847], [14.343, 7.901, 6.11], [6.414, 4.591, 12.168], [2.208, 2.802, 14.948], [6.036, 10.9, 6.902], [10.437, 4.786, 11.106], [0.817, 12.982, 5.345], [0.612, 11.77, 1.544]], "Te": [[10.355, 6.618, 1.793], [12.154, 11.491, 6.509], [14.087, 7.611, 2.248], [13.394, 4.469, 0.898], [0.827, 13.754, 12.07], [10.695, 2.895, 3.944], [8.711, 11.781, 13.795], [11.261, 1.454, 12.96], [4.804, 3.043, 8.566], [6.97, 0.465, 13.452], [4.557, 12.712, 3.503], [2.694, 9.062, 4.091], [12.813, 0.258, 6.291], [6.441, 6.291, 6.877], [4.267, 8.898, 12.287], [12.81, 13.768, 2.825], [11.748, 10.552, 11.965], [2.248, 10.602, 8.95], [14.546, 4.089, 5.22], [4.274, 14.651, 7.187], [8.042, 8.3, 10.148], [3.395, 1.416, 3.6], [1.385, 8.678, 14.803], [8.84, 2.685, 7.596], [1.101, 0.396, 8.679], [10.914, 9.055, 4.263], [8.708, 12.001, 4.294], [6.87, 12.49, 10.122]]}}, "run_times": ["melt and quench on a learned NEP in LAMMPS, and an anneal on PET-MAD-S 1.6, 6 runs (99 to 101 atoms): 1,009 to 1,516 s each on 4 vCPUs (AMD EPYC).", "r²SCAN+rVV10 relaxation in VASP, 6 runs (99 to 101 atoms): 1,017 to 1,997 s each on 16 vCPUs (AMD EPYC).", "a step, with no result, 4 runs: 132 to 14,068 s each on 16 vCPUs (AMD EPYC).", "r²SCAN+rVV10 elastic constants in VASP, 6 runs (99 to 101 atoms): 774 to 1,726 s each on 16 vCPUs (AMD EPYC, Intel Xeon).", "HSE06 levels in VASP, 4 runs (99 to 101 atoms): 147 to 375 s each on 16 vCPUs (AMD EPYC, Intel Xeon).", "r²SCAN optical spectrum in VASP, 4 runs (99 to 101 atoms): 408 to 1,014 s each on 16 vCPUs (AMD EPYC, Intel Xeon)."]}